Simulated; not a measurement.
{"formula": "YPd3", "space_group": "Pm-3m", "property": "relaxed structure and ground state", "method": {"name": "PBE+D3", "program": "dft", "in_general": "The crystal is relaxed with density functional theory in a plane-wave PAW code, using PBE+D3, with spin. That is PBE, a GGA functional, with the D3(BJ) correction for dispersion forces. DFT starts from a learned potential's guess (PET-MAD or PET-OMat) where that lies near the starting structure, and from the starting structure too where the guess goes far. A few collinear magnetic orders are tried wherever a moment survives, and the relaxation keeps the starting symmetry unless such an order lowers it. All this is at 0 K, for perfectly ordered crystals, without zero-point energy, spin–orbit coupling or a Hubbard U."}, "structure": {"cell": {"a": 4.069}, "sites": [["Y", "1a", 0, 0, 0], ["Pd", "3c", 0, 0.5, 0.5]], "relaxed_in": "PBE+D3", "starting_structure": "a measured one from the Crystallography Open Database", "before_relaxation": {"space_group": "Pm-3m", "cell": {"a": 4.068}, "sites": [["Y", "1a", 0, 0, 0], ["Pd", "3c", 0, 0.5, 0.5]]}}, "values": {"volume_Å3_per_atom": 16.85, "density_g_per_cm3": 10.06, "formation_energy_eV_per_atom": -0.876, "band_gap_eV": 0.0, "magnetic_order": "none"}, "measured": ["Measured at an unlisted temperature: a = 4.068 Å (Loebich and Raub, Journal of the Less-Common Metals 30, 47, 1973; COD 1522384). The relaxed volume is 0.1% larger."], "notes_on_the_results": {"notes": ["Relaxed YPd₃: space group Pm-3m, 4 atoms in the primitive cell, 16.85 Å³ per atom, 10.06 g/cm³", "Neighbours: Y has 12 Pd at 2.88 Å [cuboctahedron]. Pd has 4 Y at 2.88 Å and 8 Pd at 2.88 Å [cuboctahedron].", "Formation energy: −0.876 eV per atom, from hcp Y (space group P6_3/mmc) and fcc Pd (space group Fm-3m).", "Magnetism: no moments. No lower state came from starting with parallel spins.", "Band gap (PBE+D3): none, so it is a metal. The density of states at the Fermi level, averaged over about 0.1 eV, is 0.47 per eV per atom."]}, "run_times": {"this_calculation": ["PBE+D3 single point, 4 runs (4 atoms): from 3 s (500 k-points, light settings) to 5 s (128 k-points, spin-polarised) on 4 vCPUs (AMD EPYC), summing to 15 s.", "PBE+D3 relaxation, 2 runs (4 atoms): 5 s (9×9×9 k-mesh, 6 steps) and 9 s (3,456 k-points, 5 steps) on 4 vCPUs (AMD EPYC).", "PBE+D3 single point with band energies (4 atoms, 686 k-points, bands at 140 k-points): 5 s on 4 vCPUs (AMD EPYC).", "s-dftd3, D3 dispersion energies at several volumes (4 atoms): 1 s on 4 vCPUs (AMD EPYC).", "Together these used 2.3 vCPU-minutes."]}}